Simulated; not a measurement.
{"formula": "RbHgF3", "space_group": "Pm-3m", "property": "elastic stiffness", "method": {"name": "r²SCAN, from the stresses under strains of about 1% with the atoms relaxed, at 0 K", "program": "dft", "known_error": "In our tests of r²SCAN on semiconductors and insulators without moments, the bulk modulus was typically 6% from the measured one (167 crystals), and the shear modulus 4%, mostly too high (57)."}, "notes": ["The constants are the independent ones, in Voigt's notation.", "The first three moduli are a polycrystal's, as Hill's means of Reuss's and Voigt's bounds, and they give the sound speeds and the Debye temperature. The hydrostatic bulk modulus is a single crystal's, in the limit of zero pressure. The minimum conductivity is Cahill's estimate of what vibrations alone would carry in the same solid fully disordered, at high temperature, and isn't the crystal's.", "An elastically stable crystal can still have unstable vibrations.", "The values leave out spin–orbit coupling.", "The remaining notes are on the crystal's structure and ground state.", "A real form can lie above another if it is made at high pressure or temperature. DFT can also misrank two forms, as r²SCAN puts rutile above anatase, and hcp Co above bcc.", "The gap of a halide in r²SCAN is typically 25 to 35% too narrow, by our tests.", "With spin–orbit coupling a gap in r²SCAN is usually too narrow, so it needn't be nearer the real one than the gap without."], "caution": "Some of these results are doubtful; see the notes after them.", "values": {"bulk_modulus_GPa": 60.5, "shear_modulus_GPa": 16.1, "young_modulus_GPa": 44.4, "poisson_ratio": 0.38, "elastically_stable": true, "elastic_constants_GPa": {"C11": 103, "C12": 39.4, "C44": 9.9}, "density_g_per_cm3": 6.09, "hydrostatic_bulk_modulus_GPa": 60.5, "bulk_modulus_bounds_GPa": [60.5, 60.5], "shear_modulus_bounds_GPa": [13.6, 18.6], "universal_anisotropy_index": 1.9, "bulk_over_shear_modulus": 3.76, "young_moduli_along_x_y_z_GPa": [81.1, 81.1, 81.1], "linear_compressibilities_along_x_y_z_per_TPa": [5.5, 5.5, 5.5], "longitudinal_sound_speed_km_per_s": 3.67, "transverse_sound_speed_km_per_s": 1.63, "mean_sound_speed_km_per_s": 1.84, "debye_temperature_K": 206, "minimum_lattice_thermal_conductivity_W_per_m_K": 0.55}, "structure": {"cell": {"a": 4.539}, "sites": [["Rb", "1a", 0, 0, 0], ["Hg", "1b", 0.5, 0.5, 0.5], ["F", "3c", 0, 0.5, 0.5]], "relaxed_in": "r²SCAN", "starting_structure": "a measured one from the Crystallography Open Database"}, "ground_state": {"method": "r²SCAN", "program": "dft", "energy_above_hull_meV_per_atom": 11, "magnetic_order": "none"}, "notes_on_the_results": {"notes": ["The crystal is so anisotropic that its polycrystal's shear modulus, and what follows from that, is only a rough guide.", "The remaining notes are on the crystal's structure and ground state.", "The crystal lies 11 meV per atom above another structure of this formula, one built by analogy with a form of KCdF₃, in space group Pnma."]}, "run_times": {"this_property": ["r²SCAN relaxation in a fixed cell for the elastic constants, 2 runs (5 atoms, 256 k-points, 1 step): 7 to 12 s each on 4 vCPUs (AMD EPYC)."]}}